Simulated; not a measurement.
{"formula": "GaTaVO6", "space_group": "P4_2nm", "property": "refractive index and optical absorption", "method": {"name": "r²SCAN+U by independent particles, moved to HSE06's gap, without excitons, local fields, phonons or spin–orbit coupling", "program": "dft", "known_error": "We have no test on magnets, and in our tests on 54 other crystals with direct gaps over 1.2 eV, it missed the refractive index measured below the gap by 3% on average."}, "notes": ["The onsets share the error of HSE06's gap. In our tests on seven magnetic oxides of Ti or V, HSE06's gap was 0.9 to 2.2 eV wider than the measured one.", "The remaining notes are on the crystal's structure and ground state.", "r²SCAN+U can choose the wrong magnetic order, or give one to a crystal that really has none.", "A U can give moments to a compound with one d electron that really has none, as it does the metal SrVO₃, and VO₂, whose ions really pair."], "caution": "Some of these results are doubtful; see the notes after them.", "structure": {"cell": {"a": 4.572, "c": 9.018}, "sites": [["Ga", "2a", 0, 0, 0], ["Ta", "2a", 0, 0, 0.3376], ["V", "2a", 0, 0, 0.6691], ["O", "4c", 0.1942, 0.1942, 0.8315], ["O", "4c", 0.1977, 0.1977, 0.5008], ["O", "4c", 0.2057, 0.2057, 0.1681]], "relaxed_in": "r²SCAN+U (U = 1 eV on V)", "starting_structure": "a calculated one from the Alexandria database"}, "values": {"refractive_index_at_long_wavelengths": 2.25, "electronic_permittivity": 5.06, "refractive_index_at_589_nm": 2.33, "refractive_index_at_589_nm_by_polarisation": {"across c": 2.32, "along c": 2.36}, "birefringence_at_long_wavelengths": 0.049, "birefringence_at_589_nm": 0.043, "abbe_number": 20, "onset_of_direct_absorption_at_1_per_μm_eV": 3.2, "onset_above_band_gap_eV": 0.01, "onset_of_direct_absorption_at_10_per_μm_eV": 4.3, "direct_absorption_at_589_nm_per_μm": 0, "efficiency_of_an_ideal_solar_cell_0.5_μm_thick_by_direct_absorption_percent": 2.1}, "ground_state": {"method": "r²SCAN+U", "program": "dft", "energy_above_hull_meV_per_atom": 23, "magnetic_order": "antiferromagnetic"}, "notes_on_the_results": {"notes": ["Every transition is moved up by 1.62 eV, which makes the least direct gap 3.19 eV, as in HSE06. That is also its band gap.", "The transition across r²SCAN+U's least direct gap, at R, is weak: its Kane energy 2|p|²/m is 0.03 eV, as a mean over polarisations (0.04 across c and 0.00 along c). The first transition at that point whose mean Kane energy is 1 eV or more lies 1.76 eV higher.", "Some polarisation reaches 1 per μm at 3.19 eV, but from 3.70 to 3.91 eV none does, and only at 4.00 eV do they all. By axis, it is first reached at 3.19 eV across c and 3.92 eV along c. In between, the strongest absorption falls back to 0.31 per μm, at 3.81 eV.", "Up to 10 eV, the mean ε₂, smoothed, has peaks of 0.29 at 3.4 eV, 5.6 at 4.8 eV, 5.1 at 5.6 eV and 7.2 at 7.3 eV.", "Sunlight (AM1.5G) offers 1.1 mA/cm² above the band gap of 3.19 eV, of which a film 500 nm thick on a mirror, with no reflection at its front, absorbs 0.8. With only the radiative loss of a perfect absorber with that gap, a film's efficiency would be 2.1%. That is as uncertain as the absorption near the edge.", "The shift exceeds the gap that it corrects, so the strength of the absorption near the edge is uncertain. Where that absorption is strong, the index is uncertain too, even at long wavelengths. In a magnet one shift for all transitions is crude, and those within an ion's own shell, which colour many such crystals, are missing.", "A weaker band lies below the main absorption, and the onset at 1 per μm may be either's."]}, "run_times": {"this_property": ["HSE06 single point with band energies (18 atoms, 75 k-points, bands at 6 k-points, spin-polarised): 75 s on 16 vCPUs (AMD EPYC).", "r²SCAN+U single point with independent-particle optics, 2 runs (18 atoms, 192 k-points, spin-polarised): 39 s (1 k-point for the optics, 45 empty bands) and 14 min (66 empty bands) on 16 vCPUs (AMD EPYC).", "Together these used 4.4 vCPU-hours."]}}